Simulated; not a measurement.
{"formula": "BaCe2PdS5", "space_group": "I4/mcm", "property": "relaxed structure and formation energy", "method": {"name": "r²SCAN", "program": "dft", "known_error": "On compounds other than oxides and halides in our tests, it missed measured formation enthalpies by 0.06 eV per atom and volumes by 1.6% on average. Its competing phases and elements may have used any of our builds. Put on one zero, their energies agreed within 0.13 meV per atom in nine of ten, but about one magnetic run in fifty ended in another state."}, "notes": ["A learned potential took the relaxation's first steps, and DFT finished it. No distortion of lower symmetry was looked for, except any that an order of spins or orbitals brings, so the crystal may be unstable against one.", "The hull is built from a list of measured and predicted phases of these elements, in the same method. Most of those were relaxed by a learned potential and then loosely by DFT, which in a few left the potential's cell as it was.", "In our tests the cohesive energies of 22 transition metals missed by 0.4 eV per atom on average, and a compound carries its elements' errors in proportion.", "A label such as S1 counts that element's sites, in the structure's order.", "Our list of phases has no other structure of this formula, so none was compared.", "r²SCAN leaves the 4f electron of trivalent Ce at the Fermi level, which can make an insulator a metal. A partly filled 4f shell has several states in r²SCAN, and a calculation can end in one that is up to 0.1 eV per atom above the lowest."], "caution": "Some of these results are doubtful; see the notes after them.", "values": {"formation_energy_eV_per_atom": -1.921, "energy_above_hull_meV_per_atom": 92, "cohesive_energy_eV_per_atom": 5.13, "band_gap_eV": 0.0, "states_at_fermi_level_per_eV_per_atom": 0.14, "unenhanced_sommerfeld_coefficient_mJ_per_K2_per_mol_of_atoms": 0.34, "density_g_per_cm3": 5.51, "volume_Å3_per_atom": 22.91, "magnetic_order": "none", "dimensions_of_bonding": 3, "is_polar": false, "nearest_neighbours_Å": {"Pd–S": 2.38, "Ce–S": 2.68, "Ba–S": 3.4}, "neighbours": {"Ba": "10 S (8 at 3.40 and 2 at 3.44 Å)", "Ce": "8 S (2 at 2.68, 2 at 2.90 and 4 at 2.99 Å) and 1 Ce at 3.55 Å", "Pd": "4 S at 2.38 Å [PdS₄, with angles of 89 and 121°]", "S1": "4 Ce at 2.90 Å and 2 Ba at 3.44 Å", "S2": "1 Pd at 2.38 Å, 3 Ce (1 at 2.68 and 2 at 2.99 Å) and 2 Ba at 3.40 Å"}, "shortest_distances_of_other_pairs_Å": {"Ce–Pd": 3.87, "Ba–Pd": 3.87}, "lowest_mixture_of_other_formulas": [{"formula": "BaCe2S4", "space_group": "Pnma", "share_of_atoms": 0.778, "formation_energy_eV_per_atom": -2.456, "structure_is_by_analogy": true}, {"formula": "PdS", "space_group": "P4_2/m", "share_of_atoms": 0.222, "formation_energy_eV_per_atom": -0.467, "structure_is_from": "the Materials Project"}], "energy_above_that_mixture_meV_per_atom": 92}, "structure": {"cell": {"a": 7.744, "c": 13.754}, "sites": [["Ba", "4a", 0, 0, 0.25], ["Ce", "8h", 0.1621, 0.6621, 0], ["Pd", "4b", 0, 0.5, 0.25], ["S", "4c", 0, 0, 0], ["S", "16l", 0.1515, 0.6515, 0.3737]], "relaxed_in": "r²SCAN", "before_relaxation": {"source": "a calculated one from the Alexandria database", "space_group": "I4/mcm", "cell": {"a": 7.744, "c": 13.827}, "sites": [["Ba", "4a", 0, 0, 0.25], ["Ce", "8h", 0.1612, 0.6612, 0], ["Pd", "4b", 0, 0.5, 0.25], ["S", "4c", 0, 0, 0], ["S", "16l", 0.1513, 0.6513, 0.3745]]}}, "notes_on_the_results": {"notes": ["The states at the Fermi level are averaged over about 0.1 eV. Its bands overlap so little that this average may be what gives it most of them, so they and the Sommerfeld coefficient are only rough.", "Through its 10 S, Ba shares faces with 8 Ce, edges with 4 Ba and 4 Pd, and corners with 2 Ba and 8 Ce. Through its 8 S, Ce shares faces with 4 Ba and 5 Ce, edges with 2 Pd, and corners with 4 Ba, 2 Ce and 2 Pd. Through its 4 S, Pd shares edges with 4 Ba and 4 Ce, and corners with 4 Ce.", "The formation energy is relative to bcc Ba, fcc Ce, fcc Pd (ferromagnetic in r²SCAN, unlike the real metal; the moments lower that metal by about 10 meV per Pd atom) and orthorhombic S₈.", "No lower state came from starting with parallel or opposed spins. The first, coarse run had moments, which died in the relaxation.", "Any gap is under 0.05 eV, as the valence and conduction bands touch or nearly do. They are at most 0.02 eV apart.", "Its bands, in r²SCAN, touch or overlap only slightly, and that functional can close a real gap."]}, "run_times": {"relaxation_and_ground_state": ["The learned potential PET-MAD, first guess at the structure, which DFT may not use (18 atoms): 8 s on 4 vCPUs (AMD EPYC).", "r²SCAN single point, 3 runs (18 atoms): from 21 s (5×5×5 k-mesh, light settings) to 25 s (3×3×3 k-mesh, spin-polarised) on 4 vCPUs (Intel Xeon), summing to 67 s.", "r²SCAN single point, 9 runs: from 14 s (18 atoms, 245 k-points) to 94 s (36 atoms, 64 k-points, spin-polarised, light settings) on 16 vCPUs (Intel Xeon), summing to 4.4 min.", "r²SCAN relaxation, 2 runs (18 atoms, 5×5×5 k-mesh, spin-polarised, 5 steps): 19 to 27 s each on 16 vCPUs (Intel Xeon).", "r²SCAN single point with band energies, 2 runs (18 atoms, 5×5×5 k-mesh): 13 s (bands at 71 k-points) and 64 s (bands at 200 k-points) on 16 vCPUs (AMD EPYC).", "r²SCAN single point with band energies (18 atoms, 5×5×5 k-mesh, bands at 12 k-points): 31 s on 4 vCPUs (Intel Xeon).", "Together these used 1.8 vCPU-hours."]}}